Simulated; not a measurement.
{"formula": "Rb4Mg3H10", "space_group": "Cmce", "property": "point defect", "of": {"defect": "K on Rb's site", "site": ["Rb", "8f", 0, 0.04, 0.3611]}, "method": {"name": "DD-RSH-CAM supercell at one k-point, with the atoms held where r²SCAN left them after a search in PBEsol, and corrected for its size", "program": "VASP 6.6.1, with our DFT code for the band gap and the permittivities, and pydefect 0.10.1 for the correction"}, "notes": ["VASP then ran DD-RSH-CAM on four of the defect's structures and on the perfect cell, with the atoms held. Those are the states that were stable in r²SCAN or might become so, and the hybrid hasn't tested any other charge. The valence-band top is the perfect cell's highest level, moved by r²SCAN's step from its k-point to the true top, and the gap of 6.1 eV is DD-RSH-CAM's by our DFT code. DD-RSH-CAM's share of exact exchange falls from 100% at short range to 34% at long range, which is the inverse of the crystal's electronic permittivity, and is half way between at 0.4 Å.", "An electron that might trap itself beside it wasn't sought. This K has no valence electron left to give once the defect's charge is 0, so at +2 the further holes are on the host's atoms. Only the nearest neighbours are listed, so longer bonds may be left out.", "The remaining notes are on the crystal's structure and ground state.", "The gap in r²SCAN is typically 20 to 30% too narrow, by our tests."], "structure": {"cell": {"a": 6.004, "b": 14.091, "c": 13.393}, "sites": [["Rb", "8f", 0, 0.04, 0.3611], ["Rb", "8f", 0, 0.243, 0.1042], ["Mg", "4a", 0, 0, 0], ["Mg", "8f", 0, 0.1239, 0.844], ["H", "8e", 0.25, 0.3856, 0.25], ["H", "8f", 0, 0.0252, 0.1447], ["H", "8f", 0, 0.2426, 0.3554], ["H", "16g", 0.2135, 0.0988, 0.9616]], "relaxed_in": "r²SCAN", "starting_structure": "a calculated one from the Materials Project"}, "values": {"host_band_gap_eV": 6.06, "stable_charges": [2, 0], "transition_levels": [{"charges": "+2/0", "above_valence_band_eV": 2.46, "below_conduction_band_eV": 3.6}]}, "ground_state": {"method": "r²SCAN", "program": "our DFT code", "energy_above_hull_meV_per_atom": 0, "magnetic_order": "none"}, "notes_on_the_results": {"notes": ["Charges from +2 to −2 were calculated, in a supercell of 102 atoms whose images lie 11.4 Å apart. There, at one mean-value k-point, away from Γ, VASP relaxed 18 defect structures with PBEsol, and then, with r²SCAN, the best at each charge that the defect held. A relaxation stops, often at its first step in the second functional, once it is predicted to gain under 4 meV more in the first or 8 meV in the second, and that gain is counted. One that runs out of steps may have up to 50 meV left. The size correction (after Kumagai and Oba) uses a static permittivity of 6.8 to 10.8 by axis. Of two sites it is on the one that is lowest at a charge of 0, by 0.06 eV in PBEsol. Its other charges were started only there, and on another site its levels may differ.", "As the Fermi level rises through the gap, the defect's charge goes from +2 to 0. (+2/0) lies 2.46 eV above the valence-band top and 3.60 eV below the conduction-band bottom. It takes more than one electron at once (negative U), and there the charge +1 lies 1.12 eV higher. No negative state was found to be stable in the gap.", "Counting from the valence-band top, the study from r²SCAN's energies, in HSE06's gap of 4.5 eV, has (+2/0) at 1.43 eV. That puts (+2/0) 3.03 eV below HSE06's conduction-band bottom.", "At a charge of 0, it has 10 H at 2.86 to 3.04 Å, where Rb had 10 H at 2.86 to 3.05 Å. At a charge of +2, it has 11 H at 2.68 to 3.12 Å, where Rb had 10 H at 2.86 to 3.05 Å, and lies 0.4 Å off the site, and 2 H atoms have moved 2.5 to 2.8 Å off their sites, and two H have formed a bond of 0.76 Å."], "on_the_method": {"known_error": "This sort of defect wasn't checked systematically, but donors' levels deeper than 0.1 eV were 0.4 eV from measured ones on average, and anion vacancies' 0.2 eV."}}, "run_times": {"this_property": ["Our DFT code, r²SCAN DFPT permittivity and Born charges with their ground state (34 atoms, 16 k-points, further k-points of its own for the field's response): 23 s on 16 vCPUs (AMD EPYC).", "Our DFT code, RPA@r²SCAN dielectric matrix at one q-point with its ground state (34 atoms, 3 k-points, 2,363 empty bands, 100 eV screening cutoff): 3.0 min on 16 vCPUs (Intel Xeon).", "Our DFT code, DD-RSH-CAM single point (34 atoms, 12 k-points): 92 s on 16 vCPUs (Intel Xeon).", "Our DFT code, DD-RSH-CAM's screened stand-in single point with band energies (34 atoms, 12 k-points, bands at 4 k-points): 3.7 min on 16 vCPUs (Intel Xeon).", "Our DFT code, r²SCAN single point (34 atoms, 16 k-points): 17 s on 4 vCPUs (Intel Xeon).", "Our DFT code, HSE06 single point with band energies (34 atoms, 12 k-points, bands at 4 k-points): 3.0 min on 16 vCPUs (Intel Xeon).", "Our DFT code, r²SCAN single point with band energies (34 atoms, 40 k-points, bands at 4 k-points): 16 s on 16 vCPUs (Intel Xeon).", "Our DFT code, r²SCAN DFPT Γ-point phonons, permittivity and Born charges with their ground state (34 atoms, 16 k-points, further k-points of its own for the field's response): 1.7 min on 16 vCPUs (Intel Xeon).", "pydefect, finite-size charge corrections, 35 runs: 2 to 7 s each on 4 vCPUs, summing to 2.0 min.", "Its runs, timed or not, include those on the perfect crystal, and the semilocal search for the defect's structures."]}}